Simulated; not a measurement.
{"step": "SiH3N(CH3)2* → N(CH3)2* + SiH3*", "covered_by": "O*, 22 in the cell, or 16.3 a nm²", "face": "Mo₃Si(110)", "about": "Part of a network of reactions for the thermal atomic layer deposition of Mo3Si on itself. The slab was cut from the crystal at rev-vdW-DF2's lattice (a = 4.891 Å), and is 6.7 Å thick, with its lowest 44% of atoms held and Si outermost. In rev-vdW-DF2 it had the lowest surface energy of 15 endings of 5 low-index faces that aren't polar, each in its smallest cell, at chemical potentials midway between those of the film's equilibria with its two neighbouring solids. In rev-vdW-DF2's tests of this slab with Cl, CO and an adatom, a finer k-mesh than the energies' moved an energy of adsorption by up to 0.008 eV (0.5%), a wider cell (where the site was the same) by 0.005 eV (0.3%), and more held layers by 0.05 eV (3.1%), where the percentages are of those energies' mean size.", "method": "Plane-wave PAW DFT in our DFT code. rev-vdW-DF2 made the structures and vibrations, from starts that learned potentials proposed, and r²SCAN+rVV10, optB88-vdW and RPBE are single points on those structures. optB88-vdW is close kin to rev-vdW-DF2, so their agreement shows little. RPBE has no dispersion, so it binds large fragments too weakly, to the slab and to each other. A star marks what is adsorbed. Energies are electronic, with no zero-point energy unless they say so. PET-MAD ran with D3 dispersion. The slab is Mo48Si24, with its lowest 32 atoms held, in a cell of 1.35 nm² by 25 Å, with a dipole correction. Its k-mesh is 2×2 shifted for structures and 3×3 shifted for energies, which are extrapolated from a Gaussian smearing of 0.2 eV. Each energy had a search for lower electronic states. rev-vdW-DF2's also tested for a magnet, and the other methods have spin only where it found one. In a bond or a structure the slab's atoms are marked (s) and the layer's (l), and z is from the slab's highest atom under the layer alone. Atoms count as bonded within 1.22 times the sum of their covalent radii plus 0.1 Å, and hollows of different stacking aren't told apart. Wavenumbers are with the slab held still, so by the reduced mass the stretch of a bond to one of its atoms is too low, by up to about half where that atom is much the lighter. The layer is held still too, so the stretch of a heavy atom's bond to one of its light atoms can be several times too low. The layer's copies are spectators, and whatever the equation names is added to them. Every structure has that same count, which stay whole on the slab but are arranged anew, and its energy is taken against the layer alone, as its own search arranged it, which needn't be the lowest way. What is added can squeeze the spectators into the rest of a small cell, which can cost more than on a wide face at this coverage. Only a metal atom that is added, bare or in a complex, may bond to spectators, and not if one of its ligands is their like. Any other bond to one counts as another species, and so as another step. Whether such a layer would form, or last at a process's temperature, isn't tested here. Each reactant and product is at its lowest found, in a cell of its own with the whole layer. But SiH3N(CH3)2* was sought by landing the free molecule, so a lower form may lie behind a barrier. A path may pass through such a form, and the values still count from the given one.", "the_layer_alone_in_rev-vdW-DF2": {"copies_by_their_bonds": {"O to 2 Mo and 1 Si": 15, "O to 1 Mo and 1 Si": 4, "O to 2 Si": 2, "O to 3 Mo and 1 Si": 1}, "copies_under_a_slab_atom": 1, "it_rebuilds_the_face": "It moves atoms of the slab by up to about 1.4 Å."}, "search": "The learned potential PET-MAD began 18 scans and 40 guesses with the bonds half made, tried tops in 112 further arrangements of the spectators, and refined the lowest. DFT tried 1 of its lowest paths, and a lower one may exist. Moves between sites, of the spectators too, are taken to be faster than the step.", "known_errors": ["Against 15 barriers of small molecules on Ru, Rh, Ir and NiAl, derived from measurements (three are those of functionals that match molecular beams, one of them RPBE), the mean absolute error was 0.41 eV (46% of the mean size) in rev-vdW-DF2, 0.50 (55%) in r²SCAN+rVV10, 0.35 (39%) in optB88-vdW and 0.16 (18%) in RPBE. On average rev-vdW-DF2 put the 7 from the gas 0.56 eV (77%) too low, the 5 splittings on the surface 0.29 eV (31%) too low and the 3 recombinations 0.28 eV (22%) too high. In rev-vdW-DF2, 29 differences between them of over 0.2 eV (0.87 on average) were 58% off, and 86% had the right sign. So rev-vdW-DF2 missed our pass mark (0.2 eV and 25%, with differences under 50% off and 85% right in sign). RPBE met it. Trends between faces are barely tested. No measured case had a halogen, a precursor or a large ligand, or was on Mo or a silicide.", "That check is of clean faces. Among spectators only two values were checked, water's binding among O on Ru and CO's barrier to burning among O on Rh (with 0.44 of a layer, against the measured 0.5), and the mean absolute error was 0.18 eV (20% of the mean size) in rev-vdW-DF2, 0.33 (37%) in r²SCAN+rVV10, 0.18 (21%) in optB88-vdW and 0.27 (30%) in RPBE. These are too few for a pass.", "A lower arrangement may exist. A fragment that is no step's reactant has seldom had such a start.", "Of 161 random states and tops on covered faces, a search twice as long from another seed found one lower by over 0.1 eV for 29 (18%), by 1.12 eV at most, and only a higher one for 25. It found one for 1 of the 2 that had none.", "In 14 random cases with no spin in the narrower cells, VASP's r²SCAN+rVV10 gave the saddles' heights over their two ends within 0.008 eV of this program's on average (1.0% of their mean size), and 0.04 eV at worst."], "outcome": "The top is a saddle that was converged on DFT's forces, with a negative curvature along its mode. DFT relaxations from its two sides gave the structures before and after it. Those could stop at 0.05 eV/Å, so either may be a shelf and no true minimum.", "top_above_the_free_molecule_eV": {"covered": {"r²SCAN+rVV10": -0.6, "optB88-vdW": -0.97, "RPBE": 0.98, "signs": "differ, but only by RPBE's"}, "clean": {"rev-vdW-DF2": -0.73, "r²SCAN+rVV10": -0.8, "optB88-vdW": -0.57, "RPBE": 0.49}}, "rise_of_the_top_from_the_clean_face_eV": {"r²SCAN+rVV10": 0.2, "optB88-vdW": -0.39, "RPBE": 0.48, "signs": "differ"}, "in_rev-vdW-DF2": {"apart": {}, "along_the_path": {"before": {"eV_against_the_top_on_the_structures_mesh": -0.3, "parting_N5–Si10_Å": 1.85, "bonded": "N to 1 Si"}, "top": {"eV_against_the_top_on_the_structures_mesh": 0.0, "parting_N5–Si10_Å": 2.43, "bonded": "N to 1 Si; Si to 1 Si"}, "after": {"eV_against_the_top_on_the_structures_mesh": -0.56, "parting_N5–Si10_Å": 3.46, "bonded": "N to 1 Si; Si to 1 Si"}}, "at_the_top": {"bonds_to_the_slab_Å": {"N5–Si(s)": [1.77], "Si10–Si(s)": [2.44]}, "own_bonds_Å": {"C1–N5": 1.48, "N5–C6": 1.48, "Si10–H11": 1.48, "Si10–H12": 1.5, "Si10–H13": 1.48}, "bader_charge_e": -0.19, "bader_charges_e": {"C1": 0.32, "N5": -1.42, "C6": 0.3, "Si10": 2.35}, "work_function_eV": {"the_layer_alone": 6.2, "with_it": 5.03}, "to_the_nearest_spectators_Å": ["H11–O(l) 2.21", "H7–O(l) 2.48", "H4–O(l) 2.68"], "structure_Å": "C1 0.00 0.00 2.72; H2 -0.38 -0.09 3.75; H3 1.06 0.31 2.76; H4 -0.05 -0.98 2.24; N5 -0.84 0.97 1.99; C6 -0.93 2.26 2.71; H7 -1.60 2.94 2.18; H8 -1.35 2.07 3.71; H9 0.05 2.74 2.82; Si10 -3.05 0.02 1.68; H11 -2.06 -0.93 1.14; H12 -3.44 -0.47 3.04; H13 -3.37 1.46 1.56; Si(s) -0.44 1.18 0.27; Si(s) -4.47 -1.04 0.01; O(l) -1.17 -2.10 -0.50; O(l) -2.14 4.24 0.14; O(l) 1.41 -2.50 0.58"}}, "notes": ["In rev-vdW-DF2 the reactant's state has a rearranged layer and slab, which by themselves lie 0.82 eV below those against which the top is taken. The path wasn't joined to it, so no energy or rate is taken from that state."], "notes_on_the_results": {"doubts": ["The top, with the layer, moves an atom of the slab by about 1.37 Å, so it doesn't simply lie on the face as that was cut."]}, "run_times": ["a search for a fragment's layers with the learned potential PET-MAD (104 atoms): 3,660 s on 16 vCPUs (AMD EPYC).", "anneals by molecular dynamics, and relaxations with a learned potential, and not DFT (94 atoms): 89 s on one shared H100.", "relaxations with a learned potential, and not DFT (94 atoms): 2 s on one shared H100.", "rev-vdW-DF2 relaxation of a slab in our DFT code, 5 runs (94 atoms): 78 to 118 s each on 16 vCPUs (AMD EPYC).", "rev-vdW-DF2 single point on a slab in our DFT code, with a search for lower electronic states, 4 runs (94 to 107 atoms): 28 to 411 s each on 16 vCPUs (AMD EPYC).", "a search for a fragment's poses with the learned potential PET-MAD (85 atoms): 787 s on 16 vCPUs (AMD EPYC).", "a search for a step's saddles with the learned potential PET-MAD, 2 runs (85 to 107 atoms): 1,164 to 3,484 s each on 16 vCPUs (AMD EPYC, Intel Xeon).", "a search for a fragment's poses among spectators with the learned potential PET-MAD (107 atoms): 1,088 s on 16 vCPUs (AMD EPYC).", "rev-vdW-DF2 search for a saddle and its ends in our DFT code, with the learned potential PET-MAD choosing the steps (107 atoms): 1,986 s on 16 vCPUs (Intel Xeon).", "r²SCAN+rVV10 single point on a slab in our DFT code, with a search for lower electronic states, 2 runs (94 to 107 atoms): 162 to 315 s each on 16 vCPUs (AMD EPYC, Intel Xeon).", "optB88-vdW single point on a slab in our DFT code, with a search for lower electronic states, 2 runs (94 to 107 atoms): 94 to 111 s each on 16 vCPUs (Intel Xeon).", "RPBE single point on a slab in our DFT code, with a search for lower electronic states, 2 runs (94 to 107 atoms): 128 to 142 s each on 16 vCPUs (Intel Xeon).", "rev-vdW-DF2 force constants of an adsorbate by finite differences in our DFT code, 3 runs (107 atoms): 550 to 1,164 s each on 16 vCPUs (Intel Xeon)."]}